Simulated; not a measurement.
{"material": "amorphous SiO₂/largely crystalline HfO₂ with an oxide layer of 75% Ca and 25% Ti", "family": "dipole layers between amorphous silica and largely crystalline hafnia", "design": {"dopant": "Ti", "codopant": "Ca", "share": 75}, "added_cations_1e14_per_cm2": {"Ca": 5.44, "Ti": 1.81}, "method": "Learned potentials made this structure. NEP89 quenched the two films, and PET-MAD relaxed them, and then, with every mass set to 25 u, melted the middle of the stack at 5000 K, held it at 3200 K for 4.5 ps, cooled it to 1400 K in 9 ps and then to 100 K, and relaxed it. r²SCAN at 500 eV (PAW, Γ point, dipole correction) then relaxed it for up to 12 steps, towards 0.12 eV/Å. Atoms tagged 0 stayed where the potentials put them, and those tagged 2 moved as one body. The undoped stacks' and crystalline oxides' values were calculated beforehand in the DFT code, with the same PAW files. A threshold shift is the vacuum step of a blank, which is the same stack with a layer of HfO₂, less this stack's.", "check_against_measurements": "This method missed its check: for six elements, differences between mean shifts were 0.32 V off, where 0.25 was allowed and predicting no change gives 0.44. That supports a large change's direction, and not its size. The other quantities are unchecked. No measured shift was compared for Ca. Measured with Ti alone, in other stacks: about +0.25 V for 1 nm of its oxide (Maeng et al., Applied Physics Letters 96, 082905, 2010).", "limits": "There is no silicon channel, gate metal or fixed charge, and the layer was put at the interface by hand. The potentials have no explicit long-range electrostatics. PET-MAD's energies favour large dipoles more than r²SCAN's do, so it probably exaggerates differences between layers. The slab's free faces can set its gap. The melt's height is fixed by an assumed volume for each oxide, which the added thickness mostly repeats.", "note": "This is one small glass. Its step scatters from glass to glass by 0.6 to 1.2 V, depending on the layer, so only the mean of many is a prediction. A state's shares are as the DFT code divides it among the atoms, and another division would give other shares.", "zero_of_the_shifts": "The blank only adds HfO₂ to HfO₂, which should shift nothing, yet its vacuum step lies 0.26 ± 0.05 V from that of the stack with no layer, for an unknown cause. So the zero of these shifts is unsure by about that much, and those from the blank were mostly more negative than the measured ones.", "threshold_shift_of_all_cells_V": {"mean": -0.563, "standard_error": 0.072, "cells": 128, "mean_from_the_stack_with_no_layer": -0.298}, "r2SCAN": {"vacuum_step_hafnia_less_silica_eV": -0.184, "slab_gap_eV": 3.709, "highest_filled_state_shares": {"O": 0.93, "Si": 0.01, "Hf": 0.05, "Ca": 0.01, "Ti": 0.0}, "lowest_empty_state_shares": {"O": 0.21, "Si": 0.01, "Hf": 0.02, "Ca": 0.01, "Ti": 0.76}, "threshold_shift_V": -1.46, "largest_force_left_eV_per_angstrom": 0.058, "dopants": {"Ca": {"effective_coordination_number": 4.77, "oxygen_bond_angstrom": 2.313, "share_of_its_oxygens_on_Si": 0.52, "share_of_its_oxygens_on_Hf": 0.44}, "Ti": {"effective_coordination_number": 4.22, "oxygen_bond_angstrom": 1.847, "share_of_its_oxygens_on_Si": 0.25, "share_of_its_oxygens_on_Hf": 0.5}}, "Si_O_Si_bridges": 44, "oxygens_on_one_Si": 8, "O_O_bonds": 0}, "structure_from_the_learned_potentials": {"cell_angstrom": [10.5, 10.5, 29.0], "elements": "O O O O O O Si Si Si O O O Si O Si Si Si Si O O O O O Si O O O Si O O Si O O O Si O O O Si O O Si O O O O O Si Si O Si O O O O O Si O O Si O Si O Si Si Si O O Si O O O O Hf Hf O Hf Hf O O Hf O O O Hf O O O O O O O Hf O Hf O O O O O Hf Hf O O O Hf Hf Hf O Hf O Hf O O O Hf O Hf O O O O O Hf O O O O O Hf O O Hf O Hf O O O Hf O O Hf Hf O O O Ca Ca Ti O Ti O O Ca Ca O Ca O O Ca O O", "tags": "110011000000110100011000011101011011011011000001000010111000010101010111122221121222212121222121212221222112111121121212212111122212111111112212111111111111111111", "positions_angstrom": [[0.653, 5.514, 12.137], [2.966, 5.614, 10.798], [2.245, 6.961, 6.104], [9.739, 0.756, 5.318], [0.51, 1.117, 10.834], [6.897, 0.064, 10.511], [4.377, 3.445, 6.886], [8.325, 4.834, 6.666], [2.793, 5.748, 7.033], [3.972, 4.904, 6.254], [1.731, 2.239, 8.956], [9.006, 8.667, 5.646], [5.525, 9.491, 13.864], [4.341, 0.069, 10.328], [6.05, 4.673, 8.894], [7.155, 0.847, 12.0], [5.438, 9.182, 6.722], [8.047, 7.608, 6.443], [8.058, 1.578, 7.089], [2.573, 2.671, 11.499], [4.094, 7.974, 10.479], [2.16, 9.079, 7.855], [0.265, 2.458, 6.894], [9.608, 6.411, 8.677], [4.755, 3.789, 8.446], [7.032, 3.912, 9.958], [2.86, 7.036, 13.008], [0.677, 10.064, 11.358], [3.973, 8.956, 6.047], [8.658, 4.139, 11.914], [6.451, 1.424, 6.966], [6.556, 2.361, 11.906], [2.83, 4.494, 13.258], [10.213, 9.863, 7.525], [9.978, 4.839, 11.269], [0.149, 3.582, 10.413], [1.187, 9.284, 5.447], [5.478, 5.986, 9.618], [2.35, 2.908, 13.156], [9.506, 5.06, 7.779], [9.455, 5.969, 10.21], [2.285, 5.737, 12.317], [5.422, 9.258, 8.365], [1.712, 4.614, 7.504], [3.032, 2.526, 6.772], [6.487, 8.022, 6.316], [5.645, 2.652, 6.254], [3.943, 6.496, 9.852], [9.346, 2.083, 6.228], [3.34, 6.514, 8.345], [2.411, 8.58, 6.319], [6.914, 4.845, 7.513], [6.638, 10.494, 13.244], [8.411, 7.38, 8.052], [0.21, 9.325, 9.975], [8.722, 1.044, 12.01], [1.357, 2.453, 10.509], [0.404, 7.352, 8.448], [8.251, 6.157, 5.729], [1.647, 2.975, 7.527], [6.047, 0.08, 6.163], [3.778, 9.349, 11.231], [5.942, 1.275, 8.499], [7.009, 3.931, 11.665], [10.173, 9.781, 5.904], [5.663, 10.484, 9.432], [8.738, 3.546, 5.744], [0.85, 2.58, 13.492], [0.667, 8.96, 8.469], [6.105, 4.964, 12.378], [2.237, 9.647, 11.433], [4.331, 9.437, 12.742], [1.983, 6.906, 19.879], [2.005, 4.411, 22.15], [9.002, 4.404, 22.156], [0.253, 0.269, 21.858], [0.259, 6.994, 23.251], [7.406, 8.07, 19.603], [5.513, 9.159, 20.018], [7.256, 5.52, 21.871], [7.284, 2.772, 19.575], [7.256, 0.271, 21.865], [5.508, 5.85, 23.682], [0.238, 2.991, 21.667], [3.755, 1.741, 23.251], [0.428, 9.249, 17.943], [2.003, 0.601, 23.668], [5.561, 4.108, 19.955], [5.502, 3.039, 23.636], [2.072, 1.611, 19.433], [2.014, 8.294, 23.614], [3.772, 8.243, 21.663], [0.25, 1.742, 23.25], [6.003, 8.029, 14.218], [3.763, 6.996, 23.25], [0.036, 4.115, 18.047], [9.009, 8.291, 23.628], [9.1, 9.706, 16.198], [2.009, 5.854, 23.674], [1.997, 3.041, 23.617], [5.509, 9.656, 22.146], [10.184, 7.973, 16.388], [9.005, 0.596, 23.676], [3.758, 0.271, 21.856], [5.513, 8.292, 23.626], [9.032, 5.494, 18.245], [5.466, 0.046, 18.4], [5.508, 4.405, 22.159], [1.966, 9.463, 19.997], [2.031, 0.2, 17.96], [9.098, 6.895, 19.775], [3.75, 2.79, 19.491], [5.5, 0.596, 23.674], [8.953, 1.63, 19.626], [8.745, 6.54, 16.462], [7.252, 1.742, 23.258], [5.522, 1.504, 19.764], [9.004, 9.655, 22.149], [3.969, 1.318, 17.662], [9.012, 5.849, 23.68], [3.763, 2.992, 21.67], [1.104, 7.712, 15.239], [3.76, 5.518, 21.866], [9.067, 0.11, 18.037], [4.866, 10.206, 15.182], [6.967, 6.469, 18.529], [3.412, 2.022, 14.004], [8.996, 3.039, 23.634], [7.251, 2.989, 21.673], [2.007, 9.66, 22.143], [9.016, 9.439, 19.84], [0.255, 5.517, 21.865], [3.58, 8.09, 19.611], [2.276, 0.397, 15.959], [0.249, 2.738, 19.441], [8.848, 4.172, 20.013], [0.185, 9.781, 12.825], [5.441, 2.41, 15.739], [0.365, 7.996, 19.591], [3.752, 9.388, 18.076], [0.253, 8.242, 21.665], [7.261, 6.996, 23.258], [5.433, 5.179, 17.911], [7.262, 8.24, 21.668], [5.594, 5.705, 16.061], [0.185, 1.29, 17.846], [2.123, 9.008, 13.929], [4.903, 5.933, 13.914], [7.1, 2.604, 16.358], [2.03, 4.013, 20.046], [3.933, 1.261, 15.582], [3.805, 3.963, 17.911], [7.341, 3.939, 17.787], [9.83, 1.096, 14.073], [2.054, 5.372, 18.219], [7.204, 1.278, 17.749], [8.893, 1.916, 10.036], [8.356, 2.309, 15.278], [7.072, 9.245, 17.984], [6.815, 7.611, 16.244], [0.257, 6.724, 17.946], [4.211, 6.619, 18.495]]}, "structure_after_r2SCAN": {"cell_angstrom": [10.5, 10.5, 29.0], "elements": "O O O O O O Si Si Si O O O Si O Si Si Si Si O O O O O Si O O O Si O O Si O O O Si O O O Si O O Si O O O O O Si Si O Si O O O O O Si O O Si O Si O Si Si Si O O Si O O O O Hf Hf O Hf Hf O O Hf O O O Hf O O O O O O O Hf O Hf O O O O O Hf Hf O O O Hf Hf Hf O Hf O Hf O O O Hf O Hf O O O O O Hf O O O O O Hf O O Hf O Hf O O O Hf O O Hf Hf O O O Ca Ca Ti O Ti O O Ca Ca O Ca O O Ca O O", "tags": "110011000000110100011000011101011011011011000001000010111000010101010111122221121222212121222121212221222112111121121212212111122212111111112212111111111111111111", "positions_angstrom": [[0.608, 5.514, 12.122], [2.942, 5.587, 10.783], [2.245, 6.961, 6.104], [9.739, 0.756, 5.318], [0.425, 1.115, 10.79], [6.929, -0.014, 10.484], [4.377, 3.445, 6.886], [8.325, 4.834, 6.666], [2.793, 5.748, 7.033], [3.972, 4.904, 6.254], [1.731, 2.239, 8.956], [9.006, 8.667, 5.646], [5.406, 9.411, 13.839], [4.377, 0.072, 10.352], [6.05, 4.673, 8.894], [7.159, 0.724, 12.0], [5.438, 9.182, 6.722], [8.047, 7.608, 6.443], [8.058, 1.578, 7.089], [2.514, 2.621, 11.489], [4.068, 7.968, 10.484], [2.16, 9.079, 7.855], [0.265, 2.458, 6.894], [9.608, 6.411, 8.677], [4.755, 3.789, 8.446], [7.032, 3.904, 9.939], [2.832, 6.989, 12.98], [0.627, 10.063, 11.319], [3.973, 8.956, 6.047], [8.648, 4.086, 11.88], [6.451, 1.424, 6.966], [6.642, 2.266, 11.8], [2.743, 4.44, 13.236], [10.213, 9.863, 7.525], [9.952, 4.828, 11.25], [0.131, 3.592, 10.381], [1.187, 9.284, 5.447], [5.465, 5.976, 9.63], [2.233, 2.86, 13.127], [9.506, 5.06, 7.779], [9.426, 5.966, 10.204], [2.235, 5.701, 12.297], [5.422, 9.258, 8.365], [1.712, 4.614, 7.504], [3.032, 2.526, 6.772], [6.487, 8.022, 6.316], [5.645, 2.652, 6.254], [3.928, 6.487, 9.858], [9.346, 2.083, 6.228], [3.34, 6.514, 8.345], [2.411, 8.58, 6.319], [6.914, 4.845, 7.513], [6.514, 10.402, 13.196], [8.411, 7.38, 8.052], [0.138, 9.306, 9.956], [8.725, 0.871, 12.07], [1.306, 2.434, 10.489], [0.404, 7.352, 8.448], [8.251, 6.157, 5.729], [1.647, 2.975, 7.527], [6.047, 0.08, 6.163], [3.73, 9.359, 11.209], [5.942, 1.275, 8.499], [7.002, 3.866, 11.639], [10.173, 9.781, 5.904], [5.68, 10.475, 9.432], [8.738, 3.546, 5.744], [0.717, 2.581, 13.42], [0.667, 8.96, 8.469], [6.064, 4.856, 12.355], [2.194, 9.689, 11.276], [4.177, 9.44, 12.755], [1.774, 6.662, 19.665], [1.785, 4.142, 21.944], [8.782, 4.136, 21.95], [0.033, 0.001, 21.652], [0.038, 6.726, 23.045], [7.205, 7.82, 19.417], [5.304, 8.905, 19.795], [7.036, 5.251, 21.665], [7.08, 2.522, 19.375], [7.036, 0.002, 21.659], [5.288, 5.582, 23.476], [0.018, 2.722, 21.461], [3.534, 1.473, 23.045], [0.206, 9.015, 17.745], [1.783, 0.333, 23.462], [5.346, 3.847, 19.734], [5.282, 2.77, 23.43], [1.851, 1.359, 19.248], [1.793, 8.025, 23.408], [3.552, 7.975, 21.457], [0.03, 1.474, 23.044], [5.845, 7.921, 14.109], [3.543, 6.728, 23.045], [-0.187, 3.872, 17.843], [8.789, 8.023, 23.422], [8.928, 9.524, 15.984], [1.789, 5.586, 23.468], [1.777, 2.772, 23.411], [5.289, 9.387, 21.941], [9.962, 7.75, 16.178], [8.785, 0.328, 23.47], [3.538, 0.002, 21.65], [5.293, 8.024, 23.42], [8.818, 5.258, 18.038], [5.273, -0.207, 18.18], [5.288, 4.137, 21.953], [1.752, 9.215, 19.773], [1.804, -0.05, 17.795], [8.888, 6.636, 19.576], [3.532, 2.546, 19.293], [5.28, 0.327, 23.468], [8.741, 1.372, 19.414], [8.519, 6.315, 16.265], [7.032, 1.474, 23.052], [5.328, 1.236, 19.549], [8.784, 9.387, 21.943], [3.742, 1.113, 17.506], [8.791, 5.58, 23.474], [3.542, 2.723, 21.464], [0.87, 7.5, 15.02], [3.54, 5.25, 21.66], [8.864, -0.135, 17.855], [4.812, 10.099, 15.206], [6.741, 6.228, 18.347], [3.242, 1.907, 13.951], [8.776, 2.771, 23.428], [7.03, 2.72, 21.467], [1.787, 9.391, 21.937], [8.812, 9.18, 19.65], [0.035, 5.248, 21.659], [3.368, 7.851, 19.402], [2.096, 0.16, 15.769], [0.037, 2.502, 19.24], [8.632, 3.915, 19.807], [0.21, 9.746, 12.8], [5.226, 2.319, 15.637], [0.149, 7.738, 19.388], [3.544, 9.159, 17.865], [0.032, 7.973, 21.459], [7.041, 6.727, 23.052], [5.21, 4.932, 17.726], [7.042, 7.972, 21.462], [5.394, 5.515, 15.901], [-0.021, 1.06, 17.627], [2.024, 8.904, 13.941], [4.788, 5.826, 13.811], [6.926, 2.391, 16.167], [1.808, 3.761, 19.829], [3.755, 1.121, 15.521], [3.58, 3.724, 17.711], [7.152, 3.712, 17.583], [9.831, 0.969, 14.141], [1.834, 5.136, 18.0], [7.009, 1.044, 17.522], [8.817, 1.96, 10.18], [8.134, 2.143, 15.007], [6.898, 9.012, 17.796], [6.607, 7.388, 16.12], [0.04, 6.49, 17.729], [3.996, 6.382, 18.286]]}, "run_times": ["melt and quench of 2 cells with the learned potential PET-MAD, 64 runs (162 atoms): 3,599 to 6,695 s each on 4 vCPUs (AMD EPYC, Intel Xeon).", "r²SCAN relaxation, 128 runs (162 atoms): 122 to 796 s each on 16 vCPUs (AMD EPYC, Intel Xeon).", "HSE06 single point, 4 runs (162 atoms): 448 to 781 s each on 16 vCPUs (AMD EPYC, Intel Xeon)."]}